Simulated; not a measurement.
{"film": "W", "face": "W(110)", "precursor": "WCl5", "co_reactants": ["HI", "H2"], "about": "A calculated cycle of thermal atomic layer deposition (ALD), in growth on one face of the film itself, so it says nothing of nucleation on another material. Its values are calculated, and use a measurement only where they say so. The precursor and the process may never have been tried, and volatility wasn't calculated. * marks an adsorbed species, (g) a gas and (s) a solid. Formulas show which atoms are joined, and no multiple bonds.", "caveat": "In rev-vdW-DF2's tests of this slab with Cl, CO and an adatom, a finer k-mesh than the energies' moved an energy of adsorption by up to 0.04 eV (2.1%), a wider cell (where the site was the same) by 0.010 eV (0.5%), and more held layers by 0.02 eV (0.8%), where the percentages are of those energies' mean size.", "series": ["Thermal ALD on W(110) with HI and then H2, in which the metal's precursor changes", "Thermal ALD on W(110) from WCl5, in which the co-reactant changes", "Thermal ALD from WCl5 and HI and then H2, in which the film or its face changes"], "conditions": "WCl5 at 10 Pa for 2 s, then HI at 100 Pa for 10 s, then H2 at 100 Pa for 10 s, each followed by 5 s in vacuum.", "method": {"slab": "The slab was cut from the crystal at rev-vdW-DF2's lattice (a = 3.172 Å), and is 6.7 Å thick, with its lowest 50% of atoms held.", "dft": "Plane-wave PAW DFT in our DFT code. Each adsorbed fragment and each step was calculated alone on a slab about 11 to 14 Å wide. Learned potentials proposed poses and paths, and rev-vdW-DF2 gave the structures and the adsorbates' harmonic vibrations. r²SCAN+rVV10, optB88-vdW and RPBE are single points on those. optB88-vdW is close kin to rev-vdW-DF2, so their agreement shows little. RPBE has no dispersion, and can leave a molecule unbound on those structures, which acts as a false barrier to its landing, so its kinetics means little for bulky precursors.", "network": "The steps were listed by rule: the loss of each ligand, the scissions of small fragments, chosen transfers of H and of ligands, and the ways to volatile products. A step outside that list may be faster. A metal complex or silane that any of our cycles doses is taken only in the pose in which it lands, even where a step makes it on the face. Some have a form that is lower by 0.2 to about 2 eV, so such a step can be far too slow.", "rates": "Harmonic transition-state theory, on the adsorbates' own modes less a saddle's lowest, with those under 50 cm⁻¹ raised to that, and ideal gases with their full entropy. There's no tunnelling, and equivalent paths count once. Diffusion and a molecule's landing in its adsorbed state are assumed to have no barrier. An atom joins or leaves a solid, with no barrier, as a bare adatom. On a flat face a lone one usually lies well above the solid, so the last ligand may leave more easily at a real step or island. A metal atom can also do so with one of the face's O, as at a kink, and in a further run with one halogen. Either can give etching, which may or may not be real. Where DFT's layers of a compound film's own elements, or of Al or Zn, gather into islands, atoms also pass straight between those and the solids, which can speed etching as well as growth, though a step's values are a lone adatom's. Other atoms first have to leave theirs.", "simulation": "Our own mean-field rate equations, with 15 sites a nm² and nothing fitted to measurements, ran from the clean face for up to 100 cycles. Residues can go on building up for thousands, so even a growth that isn't marked as still changing may later fall, or stop. By-products never return, one with a metal, Si or B but no C or H leaves no faster than its vapour pressure in that functional allows (where it isn't also a reactant, and the calculated solids and 100 Pa of O2 can make it up; RPBE's is often many powers of ten above the others', and can give false etching), and the face keeps its structure. In a cycle, residues stay on top and block the face, and a solid that their chemical potentials favour is only noted. The precursor was also run by itself, on the steps that all its cycles on this face share, and once more with its metal's carbides, nitrides, oxides and phosphides free to grow and one atomic layer of the film within reach. Any carbon of its own can also become graphite, with no barrier, in a third such run, and in no other. In those three its own O, and its N except on a nitride, are crowded as its other fragments are. No other solid has a surface of its own, so the model can miss the growth of an oxide that ends a real window. The cycles ended sooner only where they repeated exactly, or were very slow to integrate. Any others are marked as still changing if their deposit varied by over 5% plus 0.005 atoms a nm² in the last 30, unless they swing. A swing's mean can depend on the time steps. Bare foreign adatoms that are under 1e-20 a site name no solid, unless the face also holds islands of them, or bare carbon chains. A gas whose solids weren't calculated is assumed to have another halide's vapour pressure: WI3 takes WCl3's and WI4 takes WCl4's. In rev-vdW-DF2 at 300 °C, 37 pairs of one metal's like chlorides, bromides and iodides, of which at least one was under 100 Pa, differed by a mean 0.8 powers of ten (6% of the free energy of vaporisation), and Mo's and Rh's fluorides by up to 4.", "crowding": "A fragment's binding weakens as in DFT's layers of it, or of one with the same two or more atoms other than H, and steeply beyond the densest, which a small cell can make too sharp for a large ligand. Any other, and NH3, is raised by the layer's spreading pressure times its van der Waals footprint, and if it's volatile by at most its binding. Any attraction in DFT's layers is left out, unless single atoms gather into islands. A gas with a calculated vapour pressure counts as volatile above 1e-4 Pa, a sharp switch that can itself start or stop the growth. Only this cycle's own layers lend their curves, so another cycle on this face may crowd the same fragment differently. A molecule that may lie on top of the layer takes almost no room, so one that evaporates slowly can pile up past a layer. A metal complex's saddle is raised as its reactants are, and any other by the mean of its two sides. There are no hydrogen bonds between unlike species, so NH3 and H2O are hindered too much. In 5678 of our rev-vdW-DF2 calculations of a fragment or a saddle in a layer of another, made after this rule was chosen, the mean rise was 0.52 eV, and 0.80 eV by this rule, whose mean error was 0.50 eV (77% of the rises' mean size). 40% of those layers were of O, CO, Cl or F, and 75% on pure metals. A full layer can jam, since a step's products need their whole size in it, which can give a false lack of growth. Growth can be very sensitive to those sizes: making one residue 7% smaller cut one cycle's a hundredfold, and giving fragments that differ only in H their own sizes, in place of one, moved some onsets by over 200 K, in several functionals alike. The model also assumes that H crowds only H, that bare metal atoms crowd only each other, that a co-reactant's own O, N, halogen, Si, B, Al or Zn species crowd only each other (but for O beside a halide or oxide precursor), and that all the rest crowd each other. In DFT's layers those groups do crowd each other. The assumption stands in for a real layer's defects and for reactions on top of it, so the groups' amounts can add up to more than a real face holds. One further run has a single group."}, "checks_against_measurements": ["This model missed our pass mark against published processes (70% of each outcome right, and temperatures within 50 K, better than guessing their median and 75% in order). So did an earlier version, whose cases guided its changes. It ran at its own doses, on flat faces, and is fitted to no case, but wasn't built blind to any. Growth counted, self-limited or not, at any temperature that the paper tried, unless one foreign solid stayed favoured. The figures are rev-vdW-DF2's. Its new cases are too few for a pass. Of 6 processes that grew the metal, it grew it in 3, but all of those are just old cases with one more dose. In 6 that grew an oxide or a nitride, it grew no metal, but nothing else either. For 7 precursors, its temperatures of decomposition were a mean 219 K from the published ones (42% of the absolute temperature; +162 K with its sign), or 120 K (23%; +40 K) if their carbon can become graphite, against 85 K for guessing their median. Many of the published ones are only upper bounds, and one is disputed. On the old cases, which are no test of the changes, it grew the metal in 19 of the 24 that did (RPBE in 4, and rev-vdW-DF2 in 2 if every adsorbate crowds every other), and wrongly in 3 of the 11 that didn't. It was off by 78 K (16%; +58 K) in 18 lowest reported temperatures of growth, against 47 K for guessing, and by 267 K (50%; +255 K) in 8 of decomposition, or 126 K (24%; +37 K) with graphite, against 86 K. Temperatures outside 50 to 650 °C count as those ends, and without graphite 9 of the 15 precursors didn't decompose below 650 °C. Most of the processes that grew the metal burn the ligands of Ru, Rh or Ir, and none confirms the model's growth from a chloride, or of a silicide or an aluminide.", "The model also missed our pass mark on published processes for Co, Cu, Ni, Pt, W and four nitrides, with no silicide or aluminide among them. They were listed beforehand, but the model was then changed after runs on closely related cycles, and a few weren't calculated. In rev-vdW-DF2 it grew the metal in 13 of 15 that did (7 if every adsorbate crowds every other, and 4 in RPBE), though two of those were only a Cu precursor's own decomposition. The count stayed at 13 until more of nitrogen's steps were added, which made it 14, but that came after these results had been seen, so the gain is no test. It grew the metal in just 2 of 12 more that had been set aside as poorer tests. It grew a conducting nitride in 2 of 10 that did, and only from 450 °C. Of 28 that gave an oxide, another nitride or nothing, it wrongly grew the conductor in 11 (4 with that crowding), and nothing in 14. With O₂ or O₃ as the only co-reactant, all 12 processes of Co, Cu, Ni and W really gave oxides, but it gave the metal in 7. It was off by a mean 122 K (23% of the absolute temperature; +89 K with its sign) in 11 lowest reported temperatures of growth, most of all on the nitrides, against 79 K for guessing their median. In 11 temperatures of decomposition, many only bounds and none on Cu or Ni, it was off by 264 K (51%; +264 K), or 135 K (26%; +84 K) with graphite, against 66 K. Those figures count as 650 °C the 2 that didn't grow below that, and the 7 that didn't decompose (1 with graphite).", "Against the tabulated enthalpies of 26 whole reactions of 12 precursors (halides, carbonyls and RuO₄), for each molecule of precursor, the mean absolute error was 1.57 eV (47% of the mean size) in rev-vdW-DF2, 1.59 (47%) in r²SCAN+rVV10, 1.94 (57%) in optB88-vdW and 1.76 (52%) in RPBE. Every one was too far uphill in every method, so the methods' spread doesn't show this error. VASP repeated three of them in all but RPBE, and was a further 0.05 to 0.36 eV uphill (2% to 13% of the error). In rev-vdW-DF2, 93 differences between them of over 0.3 eV (5.1 on average) were 15% off, and 95% had the right sign. So rev-vdW-DF2 missed our pass mark (0.5 eV and 15%). For 3 that burn two precursors' ligands, the mean absolute error was 5.53 eV (8.9% of the mean size) in rev-vdW-DF2, 4.46 (7.1%) in r²SCAN+rVV10, 5.67 (9.1%) in optB88-vdW and 4.88 (7.8%) in RPBE. So rev-vdW-DF2 missed our pass mark (the same).", "Against 15 barriers of small molecules on Ru, Rh, Ir and NiAl, derived from measurements (three are those of functionals that match molecular beams, one of them RPBE), the mean absolute error was 0.41 eV (46% of the mean size) in rev-vdW-DF2, 0.50 (55%) in r²SCAN+rVV10, 0.35 (39%) in optB88-vdW and 0.16 (18%) in RPBE. On average rev-vdW-DF2 put the 7 from the gas 0.56 eV (77%) too low, the 5 splittings on the surface 0.29 eV (31%) too low and the 3 recombinations 0.28 eV (22%) too high. In rev-vdW-DF2, 29 differences between them of over 0.2 eV (0.87 on average) were 58% off, and 86% had the right sign. So rev-vdW-DF2 missed our pass mark (0.2 eV and 25%, with differences under 50% off and 85% right in sign). RPBE met it. Trends between faces are barely tested. No measured case had a halogen, a precursor or a large ligand, or was on Mo or a silicide.", "Against 9 binding energies of H, O and small molecules on Ru, Rh and Ir, derived from measurements, the mean absolute error was 0.33 eV (29% of the mean size) in rev-vdW-DF2, 0.49 (43%) in r²SCAN+rVV10, 0.33 (29%) in optB88-vdW and 0.29 (25%) in RPBE. In rev-vdW-DF2, all of them were too strong. RPBE's error is mostly that of NH₃ and two alkanes, which it binds too weakly or not at all. In rev-vdW-DF2, 7 differences between them of over 0.2 eV (0.61 on average) were 25% off, and 100% had the right sign. So rev-vdW-DF2 missed our pass mark (0.2 eV and 25%, with differences under 50% off and 85% right in sign). Trends between faces are barely tested. No measured case had a halogen, a precursor or a large ligand, or was on Mo or a compound."], "this_network": {"fragments": 18, "steps": {"with a saddle": 12, "with no saddle on their lowest proposed path": 1, "with an estimated top": 3, "dropped, since a fragment of theirs falls apart by itself": 2, "left out for want of a value": 1}, "layers": 3, "left_out": ["H2* + Cl* → HCl* + H*"]}, "how_steps_are_given": "Each functional's list is the reaction energy and the barrier (electronic, in eV), and log10 of the rate constant per second at 200, 300 and 400 °C. All are for the bare face, and count from reactants that lie apart, so crowding changes them. A rate is the constant times each reactant's coverage, and a landing's is for one site at its dose's pressure. The bonds and the prefactor are rev-vdW-DF2's, and the prefactor goes with the electronic barrier at 300 °C. The lists of fastest steps rank only scissions, chosen transfers and desorption, and not additions or most other reverse steps, which may be faster.", "cycle": {"simulation": "rev-vdW-DF2's at 325 °C", "outcome": "self-limited growth", "its last cycle's balance for each W atom, to two figures, without traces but with side reactions, which an endless supply of gas can make huge": "4 WCl5(g) + 55 HI(g) → W(s) + 3 WCl4(g) + 0.14 Cl2(g) + 24 H2(g) + 27 I2(g) + 7.7 HCl(g) + 0.057 I(g)", "doubt": "For its gases to leave at 325 °C, the model's crowding has to weaken their binding: I2's by at least 3.0 eV and WCl4's by at least 3.0 eV. On a real face they may stay, or react in another way.", "route": "One closed route along that cycle's net flows, for one unit of W. Others run beside it, so its net reaction needn't be the balance. On balance this route takes up no H2.", "net": {"reaction": "WCl5(g) + 5 HI(g) → W(s) + 5/2 I2(g) + 5 HCl(g)", "electronic energy, and free energy at 200, 300 and 400 °C with each gas at 1 bar, in eV": {"rev-vdW-DF2": [0.75, 0.05, -0.12, -0.28], "r²SCAN+rVV10": [1.0, 0.3, 0.14, -0.03], "optB88-vdW": [0.96, 0.26, 0.1, -0.06], "RPBE": [0.72, 0.02, -0.15, -0.31]}, "agreement": "The functionals disagree on the sign at 300 °C, where they differ by up to 0.29 eV, or 227% of its mean size.", "by_other_methods": {"about": "Enthalpy at 298 K, partly from measurement. The gases and the solid's free atoms are in each method, in Gaussians, with rev-vdW-DF2's vibrations. The atoms condense by their elements' measured enthalpies of sublimation (CRC Handbook, 2000), and a compound forms from its elements in rev-vdW-DF2. It has no spin–orbit coupling, whose lowering of a heavy atom would put deposition further downhill. No rate or simulation uses it. Against the tabulated enthalpies of 12 reductions of gaseous halides and oxides by H₂, the mean absolute error was 0.46 eV (20% of the mean size) in ωB97M-V, 0.55 (23%) in ωB97M(2) and 0.35 (15%) in CCSD(T). So ωB97M-V missed our pass mark (0.5 eV and 15%). On the 26 reactions by which the slabs' methods were checked, the mean absolute error was 0.72 eV (21% of the mean size) in ωB97M-V, 0.85 (25%) in ωB97M(2) and 0.32 (9.4%) in CCSD(T). On the 3 that burn ligands, the mean absolute error was 1.68 eV (2.7% of the mean size) in ωB97M-V, 1.68 (2.7%) in ωB97M(2) and 0.32 (2.1%) in CCSD(T) (on the 1 that gave a value). No scored case had Rh or Ir.", "enthalpy_at_25_°C_eV": {"CCSD(T)": 0.39, "ωB97M-V": 0.21, "ωB97M(2)": 0.72}}}, "doses": [{"dose": "WCl5", "sum": "WCl5(g) → W(s) + 5 Cl*", "steps": [{"step": "WCl5(g) → WCl5*", "rev-vdW-DF2": [-5.7, 0.0, 3.6, 3.6, 3.6], "r²SCAN+rVV10": [-6.14, 0.0, 3.6, 3.6, 3.6], "optB88-vdW": [-5.54, 0.0, 3.6, 3.6, 3.6], "RPBE": [-3.6, 0.0, 3.6, 3.6, 3.6]}, {"step": "WCl5* → WCl4* + Cl*, with no saddle by assumption", "note": "Many starts of WCl5* fell apart as they relaxed on the learned potential PET-MAD, so the simulation lets it split and rejoin with no saddle, beside any path that has one. DFT didn't test that.", "reaction_energy_eV": {"rev-vdW-DF2": -0.87, "r²SCAN+rVV10": -0.96, "optB88-vdW": -0.84, "RPBE": -0.74}}, {"step": "WCl4* → WCl3* + Cl*", "note": "In DFT further bonds parted beyond its top.", "rev-vdW-DF2": [-0.52, 0.02, 12.6, 12.6, 12.6], "r²SCAN+rVV10": [-0.58, 0.0, 12.8, 12.8, 12.8], "optB88-vdW": [-0.53, 0.03, 12.5, 12.5, 12.6], "RPBE": [-0.84, 0.07, 12.1, 12.2, 12.3], "bonds_at_the_saddle": "W–Cl 2.79 Å", "log10_prefactor": 12.8}, {"step": "WCl3* → WCl2* + Cl*", "rev-vdW-DF2": [-0.89, 0.41, 8.5, 9.3, 9.8], "r²SCAN+rVV10": [-1.0, 0.43, 8.3, 9.1, 9.6], "optB88-vdW": [-0.84, 0.41, 8.5, 9.3, 9.8], "RPBE": [-0.68, 0.56, 6.9, 7.9, 8.6], "bonds_at_the_saddle": "W–Cl 2.46 Å", "log10_prefactor": 12.8}, {"step": "WCl2* → WCl* + Cl*", "rev-vdW-DF2": [0.08, 0.74, 5.3, 6.7, 7.7], "r²SCAN+rVV10": [-0.05, 0.8, 4.7, 6.2, 7.3], "optB88-vdW": [0.09, 0.75, 5.3, 6.7, 7.7], "RPBE": [-0.1, 0.79, 4.8, 6.3, 7.3], "bonds_at_the_saddle": "W–Cl 3.09 Å", "log10_prefactor": 13.2}, {"step": "WCl* → W* + Cl*", "rev-vdW-DF2": [-0.03, 0.47, 7.5, 8.4, 9.0], "r²SCAN+rVV10": [-0.03, 0.55, 6.6, 7.6, 8.3], "optB88-vdW": [0.03, 0.49, 7.3, 8.2, 8.8], "RPBE": [0.32, 0.77, 4.3, 5.7, 6.7], "bonds_at_the_saddle": "W–Cl 2.92 Å", "log10_prefactor": 12.5}, {"step": "W* → W(s)", "reaction_energy_eV": {"rev-vdW-DF2": -1.3, "r²SCAN+rVV10": -1.36, "optB88-vdW": -1.22, "RPBE": -1.2}}]}, {"dose": "HI", "sum": "5 HI(g) + 5 Cl* → 5/2 I2(g) + 5 HCl(g)", "steps": [{"step": "HI(g) → HI*", "times": "5", "rev-vdW-DF2": [-0.84, 0.0, 4.9, 4.8, 4.8], "r²SCAN+rVV10": [-0.99, 0.0, 4.9, 4.8, 4.8], "optB88-vdW": [-0.79, 0.0, 4.9, 4.8, 4.8], "RPBE": [-0.26, 0.0, 4.9, 4.8, 4.6]}, {"step": "Cl* + HI* → HCl* + I*", "times": "5", "rev-vdW-DF2": [-0.02, 0.21, 10.8, 11.1, 11.4], "r²SCAN+rVV10": [-0.02, 0.24, 10.5, 10.9, 11.1], "optB88-vdW": [-0.05, 0.21, 10.8, 11.2, 11.4], "RPBE": [-0.16, 0.24, 10.5, 10.9, 11.1], "bonds_at_the_saddle": "I–H 1.85 Å, H–Cl 1.71 Å", "log10_prefactor": 13.0}, {"step": "HCl* → HCl(g)", "times": "5", "rev-vdW-DF2": [0.34, 0.34, 10.9, 11.4, 11.7], "r²SCAN+rVV10": [0.43, 0.43, 10.0, 10.6, 11.1], "optB88-vdW": [0.35, 0.35, 10.8, 11.3, 11.6], "RPBE": [-0.07, 0.0, 13.0, 13.1, 13.1], "log10_prefactor": 14.4}, {"step": "2 I* → I2(g)", "times": "5/2", "note": "No minimum was found for I2*, whose pieces stand for it.", "rev-vdW-DF2": [5.04, 5.04, -37.0, -27.8, -21.4], "r²SCAN+rVV10": [5.61, 5.61, -43.1, -32.9, -25.7], "optB88-vdW": [4.92, 4.92, -35.7, -26.8, -20.5], "RPBE": [4.01, 4.01, -26.1, -18.8, -13.7], "log10_prefactor": 16.5}]}]}, "competing_reactions": {"fastest_steps_of_each_reactant_and_ligand": {"WCl5*": [{"step": "WCl5* → WCl4* + Cl*, with no saddle by assumption", "values": "as above"}, {"step": "WCl5* → WCl4* + Cl*", "rev-vdW-DF2": [-0.87, 0.1, 11.7, 11.9, 12.0], "r²SCAN+rVV10": [-0.96, 0.07, 12.1, 12.2, 12.3], "optB88-vdW": [-0.84, 0.11, 11.6, 11.8, 12.0], "RPBE": [-0.74, 0.13, 11.4, 11.6, 11.8], "bonds_at_the_saddle": "W–Cl 2.78 Å", "log10_prefactor": 12.8}, {"step": "WCl5* + H* → WCl4* + HCl*", "note": "Its top isn't a converged saddle, but is held where a learned potential's was.", "rev-vdW-DF2": [1.51, -5.0], "r²SCAN+rVV10": [1.68, 2.44, -10.7, -6.0, -2.8], "optB88-vdW": [1.48, 2.29, -9.0, -4.7, -1.6], "RPBE": [1.44, 2.26, -8.7, -4.4, -1.4], "log10_prefactor": 15.4}, {"step": "WCl5* → WCl5(g)", "rev-vdW-DF2": [5.7, 5.7, -41.7, -31.3, -24.0], "r²SCAN+rVV10": [6.14, 6.14, -46.4, -35.2, -27.3], "optB88-vdW": [5.54, 5.54, -40.0, -29.9, -22.8], "RPBE": [3.6, 3.6, -19.3, -12.8, -8.3], "log10_prefactor": 18.8}], "HI*": [{"step": "HI* → H* + I*", "rev-vdW-DF2": [-2.4, 0.02, 12.6, 12.6, 12.6], "r²SCAN+rVV10": [-2.66, 0.01, 12.7, 12.7, 12.7], "optB88-vdW": [-2.37, 0.03, 12.5, 12.5, 12.6], "RPBE": [-2.34, 0.05, 12.3, 12.4, 12.4], "bonds_at_the_saddle": "I–H 1.75 Å", "log10_prefactor": 12.8}, {"step": "Cl* + HI* → HCl* + I*", "values": "as above"}, {"step": "HI* → HI(g)", "rev-vdW-DF2": [0.84, 0.84, 6.5, 8.0, 9.0], "r²SCAN+rVV10": [0.99, 0.99, 5.0, 6.7, 7.9], "optB88-vdW": [0.79, 0.79, 7.1, 8.4], "RPBE": [0.26, 0.26, 12.8, 13.1, 13.1], "log10_prefactor": 15.4}], "H2*": [{"step": "H2* → 2 H*", "rev-vdW-DF2": [-1.03, 0.04, 13.0, 13.1, 13.0], "r²SCAN+rVV10": [-1.21, 0.02, 13.0, 13.1, 13.1], "optB88-vdW": [-1.0, 0.06, 12.9, 12.9, 12.9], "RPBE": [-1.01, 0.05, 13.0, 13.0, 13.0], "bonds_at_the_saddle": "H–H 1.05 Å", "log10_prefactor": 13.4}, {"step": "H2* → H2(g)", "rev-vdW-DF2": [0.43, 0.43, 10.3, 11.0, 11.5], "r²SCAN+rVV10": [0.58, 0.58, 8.8, 9.7, 10.4], "optB88-vdW": [0.37, 0.37, 11.0, 11.5, 11.9], "RPBE": [0.25, 0.25, 12.2, 12.6, 12.8], "log10_prefactor": 14.8}]}, "the_precursor_alone": {"about": "One dose and purge of the precursor on the clean face at 400 °C, in rev-vdW-DF2's simulation.", "gases_given_off_less_taken_up_per_nm2": {"WCl5(g)": -5.9, "WCl4(g)": 4.0, "Cl2(g)": 1.4}, "left_on_each_nm2": {"Cl*": 10}, "doubt": "For its gases to leave at 400 °C, the model's crowding has to weaken their binding: WCl4's by at least 2.8 eV and Cl2's by at least 3.4 eV. On a real face they may stay, or react in another way.", "one_of_its_routes": "WCl5(g) → WCl4(g) + Cl*", "steps": [{"step": "WCl5(g) → WCl5*", "values": "as above"}, {"step": "WCl5* → WCl4* + Cl*, with no saddle by assumption", "values": "as above"}, {"step": "WCl4* → WCl4(g)", "rev-vdW-DF2": [5.45, 5.45, -38.6, -28.6, -21.7], "r²SCAN+rVV10": [5.6, 5.6, -40.1, -29.9, -22.8], "optB88-vdW": [5.3, 5.3, -36.9, -27.3, -20.5], "RPBE": [3.36, 3.36, -16.3, -10.2, -6.0], "log10_prefactor": 19.3}]}, "by_thermodynamics": {"about": "Each reactant's most favourable overall reaction by itself or with the film, whatever its rate, among the calculated solids and this network's gases, by rev-vdW-DF2's free energy at 300 °C.", "WCl5": "none", "HI": {"reaction": "1/2 W(s) + HI(g) → 1/2 WI2(s) + 1/2 H2(g)", "electronic energy, and free energy at 200, 300 and 400 °C with each gas at 1 bar, in eV": {"rev-vdW-DF2": [-0.63, -0.16, -0.07, 0.02], "r²SCAN+rVV10": [-0.69, -0.21, -0.12, -0.03], "optB88-vdW": [-0.75, -0.27, -0.18, -0.09], "RPBE": [-0.26, 0.22, 0.31, 0.4]}, "agreement": "The functionals disagree on the sign at 300 °C, where they differ by up to 0.49 eV, or 288% of its mean size."}, "H2": "none"}, "decomposition_in_the_gas": {"method": "Single points in Gaussian bases in our DFT code, on PBE0-D3(BJ) structures, for the single steps that a search with the learned potential OrbMol-v2 found likeliest. Saddles have transition-state theory's rates, and bonds that break without one a ceiling, from rejoining at every collision. The rates are for 10 Pa of the vapour in 100 Pa of N2, and are forward ones alone, so less is lost where the products rejoin. Surfaces, chains and routes of several steps aren't counted, and can be far faster. Against 5 measured rates of silanes' and aluminium alkyls' eliminations at high pressure, the rates were off by a mean factor of 18.1 in ωB97M-V, 19.8 in PBE0-D3(BJ) and 86.0 in r²SCAN-D4. As free-energy barriers, in ωB97M-V, 8 differences between them of over 0.2 eV (0.68 on average) were 29% off, and 100% had the right sign. So ωB97M-V missed our pass mark (tenfold, with differences under 50% off and 85% right in sign). No transition metal's rate was checked, nor the slowing at low pressure. These rates aren't in the simulation.", "WCl5": {"fastest_at_400_°C": "WCl5 → WCl4 + Cl", "log10 of a ceiling on the calculated channels' forward rate per second at 200, 300 and 400 °C": {"ωB97M-V": [-11.3, -6.5, -3.4], "PBE0-D3(BJ)": [-12.7, -7.7, -4.2], "r²SCAN-D4": [-14.1, -8.8, -5.2], "ωB97M(2)": [-12.9, -7.8, -4.4], "CCSD(T)": [-11.7, -6.9, -3.6]}}, "HI": {"fastest_at_400_°C": "HI → H + I", "log10 of a ceiling on the calculated channels' forward rate per second at 200, 300 and 400 °C": {"ωB97M-V": [-24.1, -18.8, -15.0], "PBE0-D3(BJ)": [-24.3, -18.9, -15.1], "r²SCAN-D4": [-24.6, -19.2, -15.3], "ωB97M(2)": [-24.9, -19.4, -15.6], "CCSD(T)": [-25.1, -19.6, -15.7]}}, "H2": {"fastest_at_400_°C": "H2 → 2 H", "log10 of a ceiling on the calculated channels' forward rate per second at 200, 300 and 400 °C": {"ωB97M-V": [-39.8, -31.6, -25.8], "PBE0-D3(BJ)": [-38.0, -30.1, -24.5], "r²SCAN-D4": [-39.4, -31.3, -25.6], "ωB97M(2)": [-39.8, -31.6, -25.8], "CCSD(T)": [-40.2, -31.9, -26.1]}}}}, "simulated_growth": {"about": "Simulated every 25 °C. Growth is the metal's atoms a nm² in the last cycle, and counts from 0.15. It's unlimited, as in chemical vapour deposition, if it's over 30 or if a dose of the precursor by itself still deposits over a quarter as much after 200 to 1,900 s of it, on the shared steps, which lack any traps or routes that this cycle's add. That deposit may then still be changing, by tenfold or more. What one reactant deposits otherwise is named at about that share, and etching is a net loss of the metal. Such rates assume an endless supply of gas. Self-limited growth needn't be saturated, since the cycle may clear the residues that stop a reactant by itself. A window is where growth is self-limited, the metal's share of the deposit is within 9 at.% of the film's, the precursor doesn't go on depositing with its residues, and no foreign solid is named. One is named only if it's favoured at the end of every dose (in unlimited growth, of the precursor's), among the elements and the incomplete set of compounds, nearly all binary, that were calculated. The face also has to hold over one atom a nm² of each of its foreign elements, even if only in whole ligands, so a solid may be favoured within a window too. Of several, the one that gains most for each of its atoms is named, though another may be more stable. All four functionals put every checked deposition from a halide, a carbonyl or RuO4 too far uphill, by about half of its enthalpy's mean size, so a lack of growth, or etching, may be false even where they agree.", "doubt": "Its outcome depends on steps whose tops weren't found. WCl4 leaves as fast as its vapour pressure in the model allows at 125 to 150 °C in rev-vdW-DF2; 75 to 100 °C in r²SCAN+rVV10; 150 to 200 °C in optB88-vdW. That rate is an upper bound, and the pressure can be several powers of ten off, so any etching, onset or end of growth there is unsure. ", "rev-vdW-DF2": {"outcomes": {"50 to 75 °C": "no growth of W", "100 to 125 °C": "self-limited growth", "150 to 250 °C": "no growth of W", "275 to 650 °C": "self-limited growth"}, "°C": [100, 150, 200, 250, 300, 350, 400], "W in a cycle": [0.34, 0.12, 0, 0.11, 0.6, 0.78, 0.98], "W from the precursor alone": [0, 0, 0, 0, 0, 0, 0], "at_75_°C_where_the_cycles_give_no_growth": {"left_on_each_nm2": {"H*": 13, "I*": 7.0, "WCl5*": 3.4, "Cl*": 0.11}, "most_limiting_step": "Cl* + HI* → HCl* + I*, in the dose and purge of HI. Its barrier on the bare face is 0.21 eV. Made ten times faster both ways, it raises the growth a few cycles later from 0.047 to 0.22, the most of 7 tried that pile up no residue. Over the last 20 of 200 more cycles the mean growth is 0.22 with that haste, and 0.047 without."}}, "r²SCAN+rVV10": {"outcomes": {"50 to 275 °C": "no growth of W", "300 to 650 °C": "self-limited growth"}, "°C": [100, 150, 200, 250, 300, 350, 400], "W in a cycle": [0, 0, 0, 0.013, 0.29, 0.73, 0.85], "W from the precursor alone": [0, 0, 0, 0, 0, 0, 0], "at_275_°C_where_the_cycles_give_no_growth": {"left_on_each_nm2": {"Cl*": 7.5, "I*": 7.0, "H*": 3.2}, "most_limiting_step": "Cl* + HI* → HCl* + I*, in the dose and purge of HI. Its barrier on the bare face is 0.24 eV. Made ten times faster both ways, it raises the growth a few cycles later from 0.08 to 0.39, the most of 10 tried that pile up no residue. Over the last 20 of 200 more cycles the mean growth is 0.39 with that haste, and 0.08 without."}}, "optB88-vdW": {"outcomes": {"50 to 75 °C": "no growth of W", "100 to 175 °C": "self-limited growth", "200 to 250 °C": "no growth of W", "275 to 625 °C": "self-limited growth", "650 °C": "etching"}, "°C": [100, 150, 200, 250, 300, 350, 400], "W in a cycle": [0.22, 0.4, 0, 0.052, 0.56, 0.74, 0.92], "W from the precursor alone": [0.0057, 0.015, 0, 0, 0, 0, 0], "at_75_°C_where_the_cycles_give_no_growth": {"left_on_each_nm2": {"H*": 11, "I*": 7.0, "WCl5*": 3.3, "Cl*": 0.14}, "most_limiting_step": "Cl* + HI* → HCl* + I*, in the dose and purge of HI. Its barrier on the bare face is 0.21 eV. Made ten times faster both ways, it raises the growth a few cycles later from 0.04 to 0.18, the most of 7 tried that pile up no residue. Over the last 20 of 200 more cycles the mean growth is 0.18 with that haste, and 0.04 without."}}, "RPBE": {"outcomes": {"50 to 300 °C": "no growth of W", "325 to 400 °C": "self-limited growth", "425 °C": "no growth of W", "450 to 650 °C": "etching"}, "°C": [100, 150, 200, 250, 300, 350, 400], "W in a cycle": [0, 0, 0, 0, 0.057, 0.38, 0.31], "W from the precursor alone": [0, 0, 0, 0, 0, -0.014, -0.4], "at_300_°C_where_the_cycles_give_no_growth": {"left_on_each_nm2": {"I*": 5.3, "Cl*": 5.0}, "most_limiting_step": "WCl* → W* + Cl*, in the dose and purge of WCl5. Its barrier on the bare face is 0.77 eV. Made ten times faster both ways, it raises the growth a few cycles later from 0.057 to 0.29, the most of 11 tried that pile up no residue. Over the last 20 of 200 more cycles the mean growth is 0.29 with that haste, and 0.057 without. It makes a bare adatom, which real growth may not need."}}, "rev-vdW-DF2, if every adsorbate crowds every other": {"50 to 75 °C": "no growth of W", "100 to 150 °C": "self-limited growth", "175 to 350 °C": "no growth of W", "375 to 650 °C": "self-limited growth"}, "rev-vdW-DF2, if a metal atom can join or leave the film with one halogen, as at a kink": {"50 to 75 °C": "no growth of W", "100 to 125 °C": "self-limited growth", "150 to 200 °C": "no growth of W", "225 to 600 °C": "self-limited growth", "625 to 650 °C": "etching"}}, "one_simulated_cycle": {"about": "Cycle 4 of rev-vdW-DF2's simulation at 325 °C, on each nm². Only the largest amounts are given.", "doses": [{"dose": "WCl5", "gases_given_off_less_taken_up": {"WCl5(g)": -2.8, "WCl4(g)": 2.1, "Cl2(g)": 0.1}, "left_after_its_purge": {"Cl*": 10, "I*": 7.0}}, {"dose": "HI", "gases_given_off_less_taken_up": {"HI(g)": -38, "I2(g)": 19, "H2(g)": 16, "HCl(g)": 5.3, "I(g)": 0.039}, "left_after_its_purge": {"I*": 7.0, "Cl*": 5.2}}, {"dose": "H2", "gases_given_off_less_taken_up": {"HI(g)": 0.0064}, "left_after_its_purge": {"I*": 7.0, "Cl*": 5.2}}]}, "simulated_window_up_to_400_°C": {"rev-vdW-DF2": "100 to 125 and 275 to 400 °C", "r²SCAN+rVV10": "300 to 400 °C", "optB88-vdW": "100 to 175 and 275 to 400 °C", "RPBE": "325 to 400 °C", "agreement": "All have one, and share 325 to 400 °C.", "rev-vdW-DF2, if every adsorbate crowds every other": "100 to 150 and 375 to 400 °C", "rev-vdW-DF2, if the steps whose tops weren't found have no barrier": "100 to 150 and 275 to 400 °C", "rev-vdW-DF2, if a metal atom can join or leave the film with one halogen, as at a kink": "100 to 125 and 225 to 400 °C", "caveat": "Within rev-vdW-DF2's window, a long dose of the precursor by itself favours solid WCl3. It might go on decomposing on that solid, which the model can't show, so a real window may end far lower.", "solids_within_a_cycle": "At 325 °C rev-vdW-DF2 favours solid WCl3 after WCl5, by 0.12 eV an atom. The model keeps such atoms on top, for another dose to remove, so a real film may be less pure, or that solid."}}